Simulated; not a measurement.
{"material": "In₀.₂₅Al₀.₇₅N/In₀.₃₇₅Ga₀.₆₂₅N on ZnO(0001)", "family": "junctions of wurtzite nitrides and oxides", "design": {"substrate": "ZnO", "face": "0001", "first": "In0.25Al0.75N", "second": "In0.375Ga0.625N"}, "junction": "In₀.₂₅Al₀.₇₅N/In₀.₃₇₅Ga₀.₆₂₅N on ZnO(0001)", "substrate": "ZnO", "face": "0001", "method": "VASP 6.6.1, with our DFT code for larger cells. Each layer is strained to the substrate's lattice and relaxed in r²SCAN+rVV10. Its band edges are HSE06's, plus the shift that spin–orbit coupling gives the valence edge in r²SCAN. A superlattice of the two, relaxed in r²SCAN, lines them up. An alloy's conduction edge is the centre of its lowest unfolded valley. For both layers, our DFT code then relaxed the small cell and several random ones of 256 atoms in r²SCAN+rVV10, under the same strain, and calculated their levels in HSE06. The random cells' mean edges take the place of the small cell's. They are lined up with that cell by the mean potential at their atoms. The two programs' energies are matched at the small cell's highest filled and lowest empty levels, and our DFT code's unfolded weights are scaled to match VASP's in the small cell. The superlattice, the spin–orbit shift and the structures that are shown are the small cell's.", "check_against_measurements": {"summary": "Against ten measured wurtzite junctions, all with GaN or ZnO as one side, changes in the barrier for holes were worse than predicting none. That comes from ScAlN on GaN, which missed a second-hand value (Jin et al., 2020, as quoted by Lonergan et al., 2026) by 0.79 eV. Our DFT code gives the same barrier within 0.01, and the cause is unchecked. Scandium was left out of these rules after that was seen. The other nine missed by 0.07 on average, where their measured barriers average only 0.11 and none is over 0.25, so they miss the bar too. Of four barriers for electrons, two came out at about half the measured value, and one at over twice it. Larger barriers are unchecked, and the gaps weren't scored.", "properties": {"barrier for electrons": {"bar": "missed, with only four measured junctions against the six needed, which were 0.18 eV off on barriers that average 0.33", "least_change_taken_as_resolved": "0.35 eV"}, "barrier for holes": {"bar": "missed, with an error in a change of 0.25 eV, or 0.09 without one junction with scandium, where predicting no change has 0.17 and the bar is half of that", "least_change_taken_as_resolved": "0.35 eV"}}, "failed": {"barrier for holes, counting one junction with scandium, which was then left out of the family": "an error in a change of 0.25 eV, against a bar of 0.09 and 0.17 for predicting no change"}}, "limits": "The atoms are at rest and the interfaces abrupt. Each layer is taken as coherent and uniform, whether or not it could be grown so. This method's gaps are mostly too small, by up to about 0.3 eV in cubic III–V compounds, 0.5 in cubic II–VI ones and 0.9 in ZnO, so it can close a narrow gap that is really open. On this polar face the layers' polarisation gives them fields. The barriers are the steps at the interfaces, without those. In both layers, the small cell lines indium up in a chain, which tends to lift and split its top valence levels. That is why the edges are from larger cells. The splitting and the structures that are shown, the superlattice's too, have the chain, and aren't the random alloy's. The random cells' standard errors are only from the scatter between them, and their edges aren't known to have converged with their size. In the first layer, the highest level of some random cells is a tail state with little of Γ's weight, and their band itself lies lower. The line-up is the mean over two cuts of the alloy's cell, of which the first is shown. The check against measurements was made without the larger cells, so it doesn't test that step.", "definition": "A barrier is the step in energy that a carrier meets in passing from the first layer into the second, as the mean of the superlattice's two interfaces. For electrons it is the second layer's conduction edge less the first's, and for holes the first layer's valence edge less the second's.", "barriers_eV": {"HSE06": {"electrons": -0.942, "holes": -0.647}, "HSE06 with spin–orbit coupling": {"electrons": -0.942, "holes": -0.648}}, "alignment_as_calculated": "of type I, with both carriers in the second layer", "fields_along_0001_in_the_superlattices_layers_MV_per_cm": [4.2, -5.3], "first_layer": {"material": "In0.25Al0.75N", "cell": "one special quasirandom structure of 32 atoms, and 6 random cells of 256 for its edges", "unstrained_a_by_Vegards_law_A": 3.212, "mean_strain_in_plane_percent": 0.5, "strain_along_growth_axis_percent": 0.06, "mean_tensile_stress_in_plane_GPa": 2.6, "mean_bond_lengths_A": {"Al–N": 1.919, "In–N": 2.112}, "band_gap_eV": {"HSE06": 3.527, "HSE06 with spin–orbit coupling": 3.53}, "standard_errors_of_the_random_cells_mean_eV": {"valence_edge": 0.017, "conduction_edge": 0.006, "gap": 0.022}, "small_cells_HSE06_valleys_above_its_own_conduction_edge_eV": {"Γ": [0.0], "U": [1.91, 1.9, 1.9], "K": [2.44], "M": [2.68, 2.65, 2.67]}, "small_cells_r2SCAN_splitting_of_top_two_valence_bands_by_strain_and_its_low_symmetry_eV": 0.097, "small_cells_own_highest_level_above_the_valence_edge_eV": 0.056, "structure_before_relaxing": {"cell_A": [[6.456, 0.0, 0.0], [-3.228, 5.591, 0.0], [0.0, 0.0, 10.281]], "symbols": ["In", "N", "Al", "N", "Al", "N", "Al", "N", "Al", "N", "In", "N", "Al", "N", "Al", "N", "Al", "N", "Al", "N", "In", "N", "Al", "N", "Al", "N", "Al", "N", "In", "N", "Al", "N"], "positions_A": [[0.0, 1.864, 1.285], [0.0, 1.864, 3.213], [1.614, 0.932, 3.855], [1.614, 0.932, 0.643], [0.0, 1.864, 6.426], [0.0, 1.864, 8.354], [1.614, 0.932, 8.996], [1.614, 0.932, 5.783], [-1.614, 4.659, 1.285], [-1.614, 4.659, 3.213], [0.0, 3.727, 3.855], [0.0, 3.727, 0.643], [-1.614, 4.659, 6.426], [-1.614, 4.659, 8.354], [0.0, 3.727, 8.996], [0.0, 3.727, 5.783], [3.228, 1.864, 1.285], [3.228, 1.864, 3.213], [4.842, 0.932, 3.855], [4.842, 0.932, 0.643], [3.228, 1.864, 6.426], [3.228, 1.864, 8.354], [4.842, 0.932, 8.996], [4.842, 0.932, 5.783], [1.614, 4.659, 1.285], [1.614, 4.659, 3.213], [3.228, 3.727, 3.855], [3.228, 3.727, 0.643], [1.614, 4.659, 6.426], [1.614, 4.659, 8.354], [3.228, 3.727, 8.996], [3.228, 3.727, 5.783]]}, "structure_after_relaxing": {"cell_A": [[6.456, 0.0, 0.0], [-3.228, 5.591, 0.0], [0.0, 0.0, 10.318]], "symbols": ["In", "N", "Al", "N", "Al", "N", "Al", "N", "Al", "N", "In", "N", "Al", "N", "Al", "N", "Al", "N", "Al", "N", "In", "N", "Al", "N", "Al", "N", "Al", "N", "In", "N", "Al", "N"], "positions_A": [[0.014, 1.859, 1.231], [0.016, 1.732, 3.33], [1.596, 0.903, 3.854], [1.746, 0.857, 0.578], [-0.006, 1.828, 6.473], [-0.012, 1.838, 8.443], [1.621, 0.91, 9.022], [1.498, 0.845, 5.789], [-1.617, 4.683, 1.228], [-1.722, 4.752, 3.111], [-0.02, 3.754, 3.88], [-0.017, 3.877, 0.602], [-1.639, 4.657, 6.472], [-1.653, 4.654, 8.408], [-0.027, 3.739, 9.014], [-0.121, 3.651, 6.02], [3.218, 1.842, 1.268], [3.216, 1.853, 3.224], [4.86, 0.926, 3.805], [4.709, 0.874, 0.634], [3.236, 1.882, 6.42], [3.226, 1.876, 8.565], [4.819, 0.927, 9.083], [4.978, 0.999, 5.685], [1.607, 4.676, 1.223], [1.723, 4.732, 3.138], [3.247, 3.758, 3.733], [3.233, 3.719, 0.699], [1.671, 4.662, 6.485], [1.627, 4.653, 8.618], [3.234, 3.723, 9.115], [3.387, 3.815, 5.619]]}}, "second_layer": {"material": "In0.375Ga0.625N", "cell": "one special quasirandom structure of 32 atoms, and 6 random cells of 256 for its edges", "unstrained_a_by_Vegards_law_A": 3.317, "mean_strain_in_plane_percent": -2.68, "strain_along_growth_axis_percent": 1.9, "mean_tensile_stress_in_plane_GPa": -10.2, "mean_bond_lengths_A": {"Ga–N": 1.951, "In–N": 2.101}, "band_gap_eV": {"HSE06": 1.938, "HSE06 with spin–orbit coupling": 1.94}, "standard_errors_of_the_random_cells_mean_eV": {"valence_edge": 0.01, "conduction_edge": 0.004, "gap": 0.013}, "small_cells_HSE06_valleys_above_its_own_conduction_edge_eV": {"Γ": [0.0], "U": [2.71, 2.71, 2.69], "K": [3.63], "M": [3.87, 3.9, 3.89]}, "small_cells_r2SCAN_splitting_of_top_two_valence_bands_by_strain_and_its_low_symmetry_eV": 0.016, "small_cells_own_highest_level_above_the_valence_edge_eV": 0.046, "structure_before_relaxing": {"cell_A": [[6.456, 0.0, 0.0], [-3.228, 5.591, 0.0], [0.0, 0.0, 10.939]], "symbols": ["In", "N", "Ga", "N", "Ga", "N", "In", "N", "Ga", "N", "In", "N", "Ga", "N", "Ga", "N", "Ga", "N", "Ga", "N", "Ga", "N", "In", "N", "Ga", "N", "Ga", "N", "In", "N", "In", "N"], "positions_A": [[0.0, 1.864, 1.367], [0.0, 1.864, 3.418], [1.614, 0.932, 4.102], [1.614, 0.932, 0.684], [0.0, 1.864, 6.837], [0.0, 1.864, 8.888], [1.614, 0.932, 9.572], [1.614, 0.932, 6.153], [-1.614, 4.659, 1.367], [-1.614, 4.659, 3.418], [0.0, 3.727, 4.102], [0.0, 3.727, 0.684], [-1.614, 4.659, 6.837], [-1.614, 4.659, 8.888], [0.0, 3.727, 9.572], [0.0, 3.727, 6.153], [3.228, 1.864, 1.367], [3.228, 1.864, 3.418], [4.842, 0.932, 4.102], [4.842, 0.932, 0.684], [3.228, 1.864, 6.837], [3.228, 1.864, 8.888], [4.842, 0.932, 9.572], [4.842, 0.932, 6.153], [1.614, 4.659, 1.367], [1.614, 4.659, 3.418], [3.228, 3.727, 4.102], [3.228, 3.727, 0.684], [1.614, 4.659, 6.837], [1.614, 4.659, 8.888], [3.228, 3.727, 9.572], [3.228, 3.727, 6.153]]}, "structure_after_relaxing": {"cell_A": [[6.456, 0.0, 0.0], [-3.228, 5.591, 0.0], [0.0, 0.0, 10.967]], "symbols": ["In", "N", "Ga", "N", "Ga", "N", "In", "N", "Ga", "N", "In", "N", "Ga", "N", "Ga", "N", "Ga", "N", "Ga", "N", "Ga", "N", "In", "N", "Ga", "N", "Ga", "N", "In", "N", "In", "N"], "positions_A": [[0.009, 1.88, 1.447], [0.012, 1.755, 3.546], [1.612, 0.909, 4.166], [1.721, 0.889, 0.742], [-0.009, 1.86, 6.822], [-0.011, 1.965, 8.787], [1.635, 0.935, 9.57], [1.611, 0.912, 6.147], [-1.606, 4.676, 1.415], [-1.695, 4.725, 3.362], [-0.01, 3.75, 4.162], [-0.021, 3.836, 0.617], [-1.618, 4.638, 6.827], [-1.549, 4.596, 8.773], [-0.028, 3.73, 9.566], [-0.078, 3.678, 6.247], [3.215, 1.846, 1.514], [3.218, 1.851, 3.478], [4.845, 0.925, 4.127], [4.729, 0.897, 0.8], [3.244, 1.873, 6.72], [3.231, 1.888, 8.637], [4.81, 0.967, 9.643], [4.854, 1.015, 6.075], [1.59, 4.666, 1.411], [1.697, 4.713, 3.376], [3.242, 3.74, 4.065], [3.225, 3.709, 0.874], [1.654, 4.654, 6.883], [1.538, 4.6, 8.978], [3.255, 3.691, 9.698], [3.331, 3.688, 6.023]]}}, "superlattice_before_relaxing": {"cell_A": [[6.456, 0.0, 0.0], [-3.228, 5.591, 0.0], [0.0, 0.0, 31.927]], "symbols": ["In", "N", "Al", "N", "Al", "N", "Al", "N", "Al", "N", "In", "N", "Al", "N", "Al", "N", "Al", "N", "Al", "N", "In", "N", "Al", "N", "Al", "N", "Al", "N", "In", "N", "Al", "N", "In", "N", "Al", "N", "Al", "N", "In", "N", "Al", "N", "Al", "N", "Al", "N", "Al", "N", "In", "N", "Ga", "N", "Ga", "N", "In", "N", "Ga", "N", "In", "N", "Ga", "N", "Ga", "N", "Ga", "N", "Ga", "N", "Ga", "N", "In", "N", "Ga", "N", "Ga", "N", "In", "N", "In", "N", "In", "N", "Ga", "N", "Ga", "N", "In", "N", "Ga", "N", "Ga", "N", "Ga", "N", "Ga", "N"], "positions_A": [[0.014, 1.859, 1.231], [0.016, 1.732, 3.33], [1.596, 0.903, 3.854], [1.746, 0.857, 0.578], [-0.006, 1.828, 6.473], [-0.012, 1.838, 8.443], [1.621, 0.91, 9.022], [1.498, 0.845, 5.789], [-1.617, 4.683, 1.228], [-1.722, 4.752, 3.111], [-0.02, 3.754, 3.88], [-0.017, 3.877, 0.602], [-1.639, 4.657, 6.472], [-1.653, 4.654, 8.408], [-0.027, 3.739, 9.014], [-0.121, 3.651, 6.02], [3.218, 1.842, 1.268], [3.216, 1.853, 3.224], [4.86, 0.926, 3.805], [4.709, 0.874, 0.634], [3.236, 1.882, 6.42], [3.226, 1.876, 8.565], [4.819, 0.927, 9.083], [4.978, 0.999, 5.685], [1.607, 4.676, 1.223], [1.723, 4.732, 3.138], [3.247, 3.758, 3.733], [3.233, 3.719, 0.699], [1.671, 4.662, 6.485], [1.627, 4.653, 8.618], [3.234, 3.723, 9.115], [3.387, 3.815, 5.619], [0.014, 1.859, 11.549], [0.016, 1.732, 13.648], [1.596, 0.903, 14.172], [1.746, 0.857, 10.896], [-1.617, 4.683, 11.546], [-1.722, 4.752, 13.429], [-0.02, 3.754, 14.198], [-0.017, 3.877, 10.92], [3.218, 1.842, 11.586], [3.216, 1.853, 13.542], [4.86, 0.926, 14.123], [4.709, 0.874, 10.952], [1.607, 4.676, 11.541], [1.723, 4.732, 13.456], [3.247, 3.758, 14.051], [3.233, 3.719, 11.017], [0.009, 1.88, 16.924], [0.012, 1.755, 19.022], [1.612, 0.909, 19.643], [1.721, 0.889, 16.219], [-0.009, 1.86, 22.298], [-0.011, 1.965, 24.264], [1.635, 0.935, 25.047], [1.611, 0.912, 21.624], [-1.606, 4.676, 16.892], [-1.695, 4.725, 18.839], [-0.01, 3.75, 19.639], [-0.021, 3.836, 16.094], [-1.618, 4.638, 22.304], [-1.549, 4.596, 24.25], [-0.028, 3.73, 25.043], [-0.078, 3.678, 21.724], [3.215, 1.846, 16.991], [3.218, 1.851, 18.955], [4.845, 0.925, 19.604], [4.729, 0.897, 16.277], [3.244, 1.873, 22.197], [3.231, 1.888, 24.114], [4.81, 0.967, 25.12], [4.854, 1.015, 21.552], [1.59, 4.666, 16.888], [1.697, 4.713, 18.853], [3.242, 3.74, 19.542], [3.225, 3.709, 16.351], [1.654, 4.654, 22.36], [1.538, 4.6, 24.455], [3.255, 3.691, 25.175], [3.331, 3.688, 21.5], [0.009, 1.88, 27.89], [0.012, 1.755, 29.989], [1.612, 0.909, 30.61], [1.721, 0.889, 27.186], [-1.606, 4.676, 27.859], [-1.695, 4.725, 29.805], [-0.01, 3.75, 30.605], [-0.021, 3.836, 27.061], [3.215, 1.846, 27.957], [3.218, 1.851, 29.922], [4.845, 0.925, 30.57], [4.729, 0.897, 27.244], [1.59, 4.666, 27.855], [1.697, 4.713, 29.82], [3.242, 3.74, 30.508], [3.225, 3.709, 27.317]]}, "superlattice_after_relaxing": {"cell_A": [[6.456, 0.0, 0.0], [-3.228, 5.591, 0.0], [0.0, 0.0, 31.927]], "symbols": ["In", "N", "Al", "N", "Al", "N", "Al", "N", "Al", "N", "In", "N", "Al", "N", "Al", "N", "Al", "N", "Al", "N", "In", "N", "Al", "N", "Al", "N", "Al", "N", "In", "N", "Al", "N", "In", "N", "Al", "N", "Al", "N", "In", "N", "Al", "N", "Al", "N", "Al", "N", "Al", "N", "In", "N", "Ga", "N", "Ga", "N", "In", "N", "Ga", "N", "In", "N", "Ga", "N", "Ga", "N", "Ga", "N", "Ga", "N", "Ga", "N", "In", "N", "Ga", "N", "Ga", "N", "In", "N", "In", "N", "In", "N", "Ga", "N", "Ga", "N", "In", "N", "Ga", "N", "Ga", "N", "Ga", "N", "Ga", "N"], "positions_A": [[0.01, 1.816, 1.225], [0.017, 1.736, 3.334], [1.594, 0.915, 3.879], [1.77, 0.849, 0.565], [-0.006, 1.837, 6.507], [-0.013, 1.84, 8.478], [1.612, 0.909, 9.087], [1.498, 0.85, 5.81], [-1.628, 4.69, 1.26], [-1.741, 4.765, 3.136], [-0.017, 3.764, 3.878], [0.005, 3.885, 0.804], [-1.636, 4.66, 6.509], [-1.65, 4.655, 8.446], [-0.03, 3.734, 9.079], [-0.121, 3.657, 6.025], [3.228, 1.848, 1.251], [3.226, 1.866, 3.218], [4.868, 0.941, 3.844], [4.696, 0.847, 0.579], [3.233, 1.88, 6.477], [3.222, 1.872, 8.617], [4.823, 0.927, 9.137], [4.975, 1.007, 5.718], [1.635, 4.685, 1.281], [1.747, 4.751, 3.176], [3.252, 3.764, 3.785], [3.229, 3.729, 0.632], [1.664, 4.667, 6.527], [1.621, 4.653, 8.658], [3.233, 3.725, 9.16], [3.384, 3.812, 5.663], [0.0, 1.851, 11.669], [-0.005, 1.717, 13.788], [1.637, 0.903, 14.214], [1.73, 0.853, 10.966], [-1.631, 4.67, 11.623], [-1.747, 4.73, 13.513], [-0.003, 3.781, 14.272], [-0.024, 3.865, 10.986], [3.218, 1.847, 11.632], [3.219, 1.861, 13.565], [4.808, 0.899, 14.21], [4.711, 0.871, 11.0], [1.61, 4.67, 11.599], [1.734, 4.726, 13.499], [3.22, 3.734, 14.168], [3.231, 3.718, 11.051], [0.002, 1.775, 16.847], [0.015, 1.742, 18.963], [1.621, 0.918, 19.576], [1.738, 0.849, 16.092], [-0.006, 1.87, 22.234], [-0.006, 1.973, 24.22], [1.629, 0.938, 25.017], [1.616, 0.919, 21.574], [-1.647, 4.67, 16.863], [-1.722, 4.733, 18.808], [-0.005, 3.749, 19.519], [0.002, 3.817, 16.388], [-1.61, 4.641, 22.242], [-1.541, 4.605, 24.207], [-0.026, 3.734, 24.999], [-0.08, 3.682, 21.637], [3.227, 1.84, 16.834], [3.229, 1.855, 18.849], [4.848, 0.936, 19.556], [4.719, 0.846, 16.096], [3.242, 1.872, 22.164], [3.229, 1.884, 24.09], [4.82, 0.972, 25.078], [4.85, 1.023, 21.514], [1.649, 4.667, 16.88], [1.734, 4.726, 18.836], [3.249, 3.726, 19.511], [3.226, 3.71, 16.12], [1.643, 4.655, 22.296], [1.535, 4.608, 24.41], [3.256, 3.701, 25.114], [3.331, 3.682, 21.475], [-0.001, 1.892, 27.9], [-0.003, 1.774, 30.039], [1.645, 0.915, 30.542], [1.706, 0.899, 27.18], [-1.616, 4.675, 27.829], [-1.71, 4.718, 29.792], [-0.002, 3.796, 30.604], [-0.025, 3.838, 27.043], [3.216, 1.867, 27.905], [3.224, 1.88, 29.877], [4.806, 0.911, 30.542], [4.733, 0.908, 27.217], [1.59, 4.67, 27.807], [1.7, 4.715, 29.78], [3.221, 3.748, 30.523], [3.222, 3.721, 27.268]]}, "run_times": ["r²SCAN+rVV10 relaxation of the 32-atom cell in our DFT code, 2 runs (32 atoms): 15 to 30 s each on 16 vCPUs (AMD EPYC, Intel Xeon).", "HSE06 levels of the 32-atom cell in our DFT code, 2 runs (32 atoms): 24 to 62 s each on 16 vCPUs (AMD EPYC, Intel Xeon).", "r²SCAN+rVV10 relaxation of a random cell of 256 atoms in our DFT code, 12 runs (256 atoms): 140 to 518 s each on 32 vCPUs (AMD EPYC, Intel Xeon).", "HSE06 levels of a random cell of 256 atoms in our DFT code, 6 runs (256 atoms): 11 to 19 s each on one H200.", "HSE06 levels of a random cell of 256 atoms in our DFT code, 6 runs (256 atoms): 167 to 419 s each on 32 vCPUs (AMD EPYC, Intel Xeon)."]}